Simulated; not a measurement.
{"formula": "Y3Ga5", "space_group": "Pnma", "property": "relaxed structure and formation energy", "method": {"name": "r²SCAN", "program": "dft", "known_error": "On alloys and other crystals with few anions or none in our tests, it missed measured formation enthalpies by 0.05 eV per atom and volumes by 1.5% on average. Its competing phases and elements may have used one too. Put on one zero, their energies agreed within 0.13 meV per atom in nine of ten, but about one magnetic run in fifty ended in another state."}, "notes": ["A learned potential took the relaxation's first steps, and DFT finished it. No distortion of lower symmetry was looked for, except any that an order of spins or orbitals brings, so the crystal may be unstable against one.", "The hull is built from a list of measured and predicted phases of these elements, in the same method. Most of those were relaxed by a learned potential and then loosely by DFT, which in a few left the potential's cell as it was.", "In our tests the cohesive energies of 22 transition metals missed by 0.4 eV per atom on average, and a compound carries its elements' errors in proportion.", "The states at the Fermi level are averaged over about 0.1 eV.", "A label such as Y1 counts that element's sites, in the structure's order."], "caution": "Some of these results are doubtful; see the notes after them.", "values": {"formation_energy_eV_per_atom": -0.741, "energy_above_hull_meV_per_atom": 30, "cohesive_energy_eV_per_atom": 4.06, "band_gap_eV": 0.0, "states_at_fermi_level_per_eV_per_atom": 0.46, "unenhanced_sommerfeld_coefficient_mJ_per_K2_per_mol_of_atoms": 1.08, "density_g_per_cm3": 6.06, "volume_Å3_per_atom": 21.08, "magnetic_order": "none", "dimensions_of_bonding": 3, "is_polar": false, "nearest_neighbours_Å": {"Ga–Ga": 2.59, "Y–Ga": 2.85}, "neighbours": {"Y1": "9 Ga at 2.85 to 3.30 Å", "Y2": "10 Ga at 2.97 to 3.32 Å and 6 Y at 3.68 to 3.88 Å", "Ga1": "4 Ga (2 at 2.62, 1 at 2.88 and 1 at 3.08 Å) and 6 Y at 3.01 to 3.30 Å", "Ga2": "5 Ga at 2.59 to 3.08 Å and 5 Y (1 at 2.85, 2 at 3.06 and 2 at 3.12 Å)", "Ga3": "3 Ga (1 at 2.59 and 2 at 2.62 Å) and 6 Y at 2.97 to 3.32 Å", "Ga4": "4 Ga (2 at 2.62, 1 at 2.79 and 1 at 2.84 Å) and 6 Y at 2.94 to 3.27 Å"}, "lowest_mixture_of_other_formulas": [{"formula": "YGa2", "space_group": "P6/mmm", "share_of_atoms": 0.75, "formation_energy_eV_per_atom": -0.773, "structure_is_from": "the Materials Project"}, {"formula": "YGa", "space_group": "Cmcm", "share_of_atoms": 0.25, "formation_energy_eV_per_atom": -0.764, "structure_is_from": "the Materials Project"}], "energy_above_that_mixture_meV_per_atom": 30}, "structure": {"cell": {"a": 11.437, "b": 9.62, "c": 6.13}, "sites": [["Y", "4c", 0.0785, 0.25, 0.149], ["Y", "8d", 0.1489, 0.5115, 0.6118], ["Ga", "4c", 0.0043, 0.25, 0.6286], ["Ga", "4c", 0.2539, 0.25, 0.819], ["Ga", "4c", 0.3031, 0.25, 0.4058], ["Ga", "8d", 0.0892, 0.5553, 0.1284]], "relaxed_in": "r²SCAN", "before_relaxation": {"source": "a calculated one from the Materials Cloud three-dimensional crystals database, as copied in the data set Massive Atomic Diversity", "space_group": "Pnma", "cell": {"a": 11.309, "b": 9.562, "c": 6.035}, "sites": [["Y", "4c", 0.0753, 0.25, 0.1524], ["Y", "8d", 0.1484, 0.5103, 0.6108], ["Ga", "4c", 0.0056, 0.25, 0.6311], ["Ga", "4c", 0.253, 0.25, 0.8251], ["Ga", "4c", 0.3014, 0.25, 0.4016], ["Ga", "8d", 0.0896, 0.5533, 0.1264]]}}, "notes_on_the_results": {"notes": ["The formation energy is relative to hcp Y (ferromagnetic in r²SCAN, unlike the real metal; the moments lower it by about 40 meV per atom) and α-Ga.", "Learned potentials relaxed some other structures of this formula and put them higher, and DFT didn't calculate them, so one may still be lower. The nearest is in space group Cmcm, and is estimated to lie about 10 meV per atom higher.", "The relaxed crystal is itself among the listed phases, one built by analogy with a form of Tb₃Ga₅.", "No lower state came from starting with parallel or opposed spins."]}, "run_times": {"relaxation_and_ground_state": ["The learned potential PET-MAD, first guess at the structure, which DFT may not use (32 atoms): 12 s on 4 vCPUs (Intel Xeon).", "r²SCAN single point (32 atoms, 16 k-points, spin-polarised): 63 s on 4 vCPUs (AMD EPYC).", "r²SCAN single point, 12 runs: from 14 s (32 atoms, 60 k-points, light settings) to 61 s (64 atoms, 30 k-points, spin-polarised, light settings) on 16 vCPUs (AMD EPYC), summing to 6.4 min.", "r²SCAN relaxation (32 atoms, 60 k-points, 6 steps): 44 s on 16 vCPUs (AMD EPYC).", "r²SCAN single point with band energies (32 atoms, 72 k-points, bands at 87 k-points): 63 s on 16 vCPUs (AMD EPYC).", "Together these used 2.3 vCPU-hours."]}}